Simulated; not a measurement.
{"formula": "FrRb3Na2Bi2", "space_group": "P3m1", "property": "effective masses", "method": {"name": "r²SCAN+rVV10 without spin–orbit coupling or phonons, as the bare bands' conductivity masses, averaged over each edge's carriers at 300 K", "program": "The DFT code and BoltzTraP2 26.3.1", "known_error": "In our tests on two lead chalcogenides, of whose gaps spin–orbit coupling takes much, masses without it were about four times the measured ones or more."}, "notes": ["A carrier's mass is the harmonic mean over directions.", "The distance to the next band is the least at one k-point, among the states within 0.1 eV of the edge.", "Spin–orbit coupling splits a degenerate valence top, and can make the holes' density-of-states mass lighter.", "The remaining notes are on the crystal's structure and ground state.", "Nearly all the compounds of Fr from which the hull is built are copies of like elements' compounds, so a missing competing phase is likelier than usual.", "Without spin–orbit coupling, the gap in r²SCAN+rVV10 of a compound of Pb, Bi or Po can be far wider than the real one, as it is in PbTe and Bi₂Te₃.", "With spin–orbit coupling a gap in r²SCAN+rVV10 is usually too narrow, so it needn't be nearer the real one than the gap without."], "caution": "Some of these results are doubtful; see the notes after them.", "structure": {"cell": {"a": 5.804, "c": 12.122}, "sites": [["Fr", "1a", 0, 0, 0], ["Rb", "1a", 0, 0, 0.3318], ["Rb", "1b", "1/3", "2/3", 0.4985], ["Rb", "1b", "1/3", "2/3", 0.8201], ["Na", "1c", "2/3", "1/3", 0.1796], ["Na", "1c", "2/3", "1/3", 0.6563], ["Bi", "1a", 0, 0, 0.6578], ["Bi", "1b", "1/3", "2/3", 0.1755]], "relaxed_in": "r²SCAN+rVV10", "starting_structure": "a guess, made by putting other elements into another crystal's structure, with its cell estimated from like compounds, by learned potentials and a fit to DFT's volumes"}, "values": {"electron_mass_mₑ": 0.11, "electron_masses_by_direction_mₑ": {"in the ab plane": 0.096, "along c": 0.14}, "electron_density_of_states_mass_mₑ": 0.1, "effective_density_of_conduction_states_at_300_K_per_cm3": 8e+17, "conduction_bottom_at": "Γ", "distance_to_the_next_conduction_band_eV": 1.65, "hole_mass_mₑ": 2.4, "hole_masses_by_direction_mₑ": {"in the ab plane": 2.3, "along c": 2.7}, "hole_density_of_states_mass_mₑ": 4.2, "effective_density_of_valence_states_at_300_K_per_cm3": 2.1e+20, "valence_top_at": "Γ", "distance_to_the_next_valence_band_eV": 0.0}, "ground_state": {"method": "r²SCAN+rVV10", "program": "dft", "energy_above_hull_meV_per_atom": 11, "magnetic_order": "none"}, "notes_on_the_results": {"notes": ["Spin–orbit coupling, which is left out, takes much of HSE06's gap, so the real masses may be far from these, and even several times lighter.", "Two bands meet at the valence top, to within 5 meV.", "With spin–orbit coupling HSE06 leaves little or no gap, so the real crystal may be a semimetal without these band edges."]}, "run_times": {"this_property": ["r²SCAN+rVV10 single point with band energies, 2 runs (8 atoms, 81 k-points): 85 s (bands at 28 k-points) and 2.1 min (bands at 36 k-points) on 4 vCPUs (Intel Xeon).", "r²SCAN+rVV10 single point with band energies, 4 runs (8 atoms, 81 k-points): from 40 s (bands at 99 k-points) to 83 s (bands at 320 k-points) on 16 vCPUs (Intel Xeon), summing to 4.2 min.", "BoltzTraP2, band interpolation and Boltzmann transport (8 atoms, 6 bands, 273 irreducible k-points): 13 s on 4 vCPUs (AMD EPYC).", "Together these used 82 vCPU-minutes."]}}